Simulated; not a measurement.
{"formula": "BeSO4", "space_group": "I-4", "property": "piezoelectric response", "method": {"name": "r²SCAN, from the Berry phases and stresses of strained cells, the Born charges and the vibrations at Γ, at 0 K", "program": "dft", "known_error": "In our tests of r²SCAN on three crystals like wurtzite, d₃₃ was 2 to 20% from the measured one, and a soft crystal's coefficients, or those whose electrons' and atoms' parts largely cancel, can be much further off."}, "notes": ["The coefficients are the independent ones of one domain, in Voigt's notation, with x along a and y in the plane of a and b. e is for a held strain, and d for a free crystal. Both change sign in the inverted crystal.", "The remaining notes are on the crystal's structure and ground state.", "The gap in r²SCAN is typically 20 to 30% too narrow, by our tests."], "caution": "Some of these results are doubtful; see the notes after them.", "structure": {"cell": {"a": 4.494, "c": 6.913}, "sites": [["Be", "2a", 0, 0, 0], ["S", "2c", 0, 0.5, 0.25], ["O", "8g", 0.1371, 0.2665, 0.13]], "relaxed_in": "r²SCAN", "starting_structure": "a measured one from the Crystallography Open Database"}, "values": {"largest_longitudinal_e_C_per_m2": 0.11, "largest_longitudinal_d_pC_per_N": 1.4, "largest_shear_d_pC_per_N": 5.9, "size_of_hydrostatic_d_pC_per_N": 0.0, "largest_longitudinal_g_mV_m_per_N": 37.5, "largest_thickness_coupling_k2_percent": 0.3, "largest_shear_thickness_coupling_k2_percent": 1.0, "largest_clamped_film_e31f_C_per_m2": 0.23, "largest_harvesting_figure_GPa": 1.3, "e_C_per_m2": {"e14": 0.03, "e15": 0.0, "e31": -0.09, "e36": 0.21}, "d_pC_per_N": {"d14": 0.7, "d15": -0.1, "d31": -0.6, "d36": 5.8}, "elastic_constants_GPa": {"C11": 88.6, "C12": -22.0, "C13": 29.6, "C33": 103, "C44": 38.9, "C66": 34.9, "C16": -3.6}}, "ground_state": {"method": "r²SCAN", "program": "dft", "energy_above_hull_meV_per_atom": 0, "magnetic_order": "none"}, "notes_on_the_results": {"notes": ["The longitudinal e is largest in size along (x, y, z) = (0.47, 0.67, 0.58), at +0.11 C/m². Of that, −0.33 comes from the electrons with the atoms held, and +0.44 from the atoms' shifts, to which the vibration at 1136 cm⁻¹ (59% O and 41% S, by kinetic energy) gives +0.23.", "A plate's most nearly longitudinal thickness vibration has a coupling k² of up to 0.3%, with the plate's normal along (x, y, z) = (0.52, 0.68, 0.52). Along it, the static permittivity with the cell held is 4.2, and the stiffness against stretching is 88 GPa. A shear thickness vibration's k² is up to 1.0%, with the normal along (x, y, z) = (0.71, 0.00, 0.71). Its motion is along (x, y, z) = (−0.20, 0.96, 0.21), with an e of 0.12 C/m² in size and a stiffness at zero field of 37.3 GPa. The static permittivity along that normal is 4.3.", "In a film that its substrate holds in the plane, the transverse coefficient e₃₁,f, which is the charge on its faces for a stretch in the plane, is up to 0.23 C/m² in size, with the film's normal along c. With that normal, e₃₁,f is −0.23 C/m² for a stretch along (x, y, z) = (0.84, −0.55, 0.00), against +0.23 for one across that. Of the −0.23, +0.34 comes from the electrons with the atoms held, and −0.57 from the atoms' shifts, to which the vibration at 1123 cm⁻¹ (58% O and 42% S, by kinetic energy) gives −0.40. The harvesting figure e₃₁,f²/ε is up to 1.3 GPa, with the normal along c, where the film's relative permittivity is 4.6.", "In size, the largest longitudinal d is 1.4 pC/N, along (x, y, z) = (0.52, 0.63, 0.58). The largest voltage coefficient g of a plate with electrodes on its faces, which is d over the free crystal's permittivity, both along its normal, is 37.5 mV m/N, along (x, y, z) = (0.52, 0.64, 0.56). The largest shear coefficient of any cut is 5.9 pC/N in size, with the field along c, and the shear in the plane normal to the field. The crystal isn't polar, so an equal pressure on all sides gives no polarisation.", "The electrons' and the atoms' parts largely cancel, so e and the figures that follow from it are rough."]}, "run_times": {"this_property": ["r²SCAN DFPT Γ-point phonons, permittivity and Born charges with their ground state (6 atoms, 5×5×5 k-mesh, further k-points of its own for the field's response): 17 s on 4 vCPUs (AMD EPYC).", "r²SCAN single point with Berry-phase polarisation, 5 runs (6 atoms, 6×6×6 k-mesh): 6 to 9 s each on 4 vCPUs (AMD EPYC), summing to 38 s.", "Together these used 3.7 vCPU-minutes."]}}